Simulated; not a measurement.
{"formula": "Li2Po", "space_group": "Fm-3m", "property": "spin–orbit splittings at the band edges", "method": {"name": "r²SCAN with spin–orbit coupling", "program": "dft", "known_error": "In our tests on 11 semiconductors with no atom heavier than tellurium, r²SCAN's split-off energies were typically 5% under the measured ones (in Carrier and Wei, arXiv:cond-mat/0403409), while its gaps are usually too narrow, and its spin splittings have had only one test against measurement (Sakano et al., arXiv:1205.3005)."}, "notes": ["The bands, and so the gap, were made self-consistent with spin–orbit coupling, with no atom moved.", "The crystal has an inversion, which with time reversal keeps every level twofold, so no band's spins are split.", "The remaining notes are on the crystal's structure and ground state.", "Nearly all the compounds of Po from which the hull is built are copies of like elements' compounds, so a missing competing phase is likelier than usual.", "Without spin–orbit coupling, the gap in r²SCAN+rVV10 of a compound of Pb, Bi or Po can be far wider than the real one, as it is in PbTe and Bi₂Te₃.", "With spin–orbit coupling a gap in r²SCAN+rVV10 is usually too narrow, so it needn't be nearer the real one than the gap without."], "structure": {"cell": {"a": 6.674}, "sites": [["Li", "8c", 0.25, 0.25, 0.25], ["Po", "4a", 0, 0, 0]], "relaxed_in": "r²SCAN+rVV10", "starting_structure": "a guess, made by putting other elements into another crystal's structure, with its cell estimated from like compounds, by learned potentials and a fit to DFT's volumes"}, "values": {"r²SCAN_gap_without_the_coupling_eV": 2.57, "r²SCAN_gap_with_the_coupling_eV": 1.83, "valence_top_at": "Γ", "conduction_bottom_at": "X", "valence_split_off_energy_eV": 2.59, "valence_spin_splitting_meV": 0, "valence_spin_splitting_coefficient_α_eV_Å": 0, "conduction_spin_splitting_meV": 0, "conduction_spin_splitting_coefficient_α_eV_Å": 0}, "ground_state": {"method": "r²SCAN+rVV10", "program": "dft", "energy_above_hull_meV_per_atom": 0, "magnetic_order": "none"}, "notes_on_the_results": {"notes": ["Without the coupling, the valence edge at Γ is a threefold level. With it, the edge there is fourfold, counting spins, and a twofold level lies 2.59 eV lower, which is the split-off energy.", "Without the coupling, the conduction edge isn't a threefold level that lies clear of the other bands, so it gets no split-off energy."]}, "run_times": {"this_property": ["r²SCAN single point, 2 runs (3 atoms): 2 s (5×5×5 k-mesh) and 3 s (8×8×8 k-mesh) on 4 vCPUs (Intel Xeon).", "r²SCAN single point with band energies, 2 runs (3 atoms, 5×5×5 k-mesh): 3 s (bands at 47 k-points) and 3 s (bands at 11 k-points) on 4 vCPUs (Intel Xeon).", "r²SCAN+SOC single point with band energies (3 atoms, 5×5×5 k-mesh, with a search for the band edges over many further k-points): 21 s on 4 vCPUs (Intel Xeon).", "Together these used 2.1 vCPU-minutes."]}}